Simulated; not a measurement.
{"formula": "HfMnCo4", "space_group": "F-43m", "property": "magnetocrystalline anisotropy and orbital moments", "method": {"name": "r²SCAN with spin–orbit coupling, by second variation with a local stand-in for r²SCAN's exchange–correlation kernel in the spins' response", "program": "dft", "known_error": "We haven't tested its orbital moments against measurements."}, "notes": ["Orbital moments are means over a site's atoms, within atomic spheres, in second variation, and positive where parallel to the atom's spin.", "The finest k-mesh has 512 points, with 55 empty bands and a smearing of 0.1 eV.", "The remaining notes are on the crystal's structure and ground state.", "r²SCAN can give a metal moments that are too large, or that the real one lacks, and can choose the wrong order."], "structure": {"cell": {"a": 6.754}, "sites": [["Hf", "4a", 0, 0, 0], ["Mn", "4c", 0.25, 0.25, 0.25], ["Co", "16e", 0.6247, 0.6247, 0.6247]], "relaxed_in": "r²SCAN", "starting_structure": "a calculated one from the Open Quantum Materials Database"}, "values": {"anisotropy_constant_MJ_per_m3": null, "spin_magnetisation_T": 1.44, "orbital_moments_μB": {"spins along a": {"Hf": -0.025, "Mn": 0.009, "Co": 0.09}}}, "ground_state": {"method": "r²SCAN", "program": "dft", "energy_above_hull_meV_per_atom": 0, "magnetic_order": "ferromagnetic"}, "notes_on_the_results": {"notes": ["Spin–orbit coupling is added to the collinear state by second variation. In r²SCAN the spin moments within atomic spheres are Hf −0.34, Mn 3.76, Co 1.71 μB.", "The crystal and its order are cubic, so to second order in the coupling no direction is favoured. The fourth-order constant that is left isn't calculated. In a metal it is usually some hundredths of a MJ/m³, but can be much more where an atom has a large orbital moment."]}, "run_times": {"this_property": ["r²SCAN single point with force-theorem magnetic anisotropy (6 atoms, 8×8×8 k-mesh, spin-polarised): 42 s on 4 vCPUs (AMD EPYC)."]}}